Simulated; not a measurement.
{"material": "amorphous SiO₂/largely crystalline HfO₂ with an oxide layer of 50% Dy and 50% Zr, at 10.9×10¹⁴ cations/cm²", "family": "thinner and thicker dipole layers between amorphous silica and largely crystalline hafnia", "design": {"dopant": "Dy", "codopant": "Zr", "share": 50, "cations": 12}, "added_cations_1e14_per_cm2": {"Dy": 5.44, "Zr": 5.44}, "method": "Learned potentials made this structure. NEP89 quenched the two films, and PET-MAD relaxed them, and then, with every mass set to 25 u, melted the middle of the stack at 5000 K, held it at 3200 K for 4.5 ps, cooled it to 1400 K in 9 ps and then to 100 K, and relaxed it. r²SCAN in our DFT code at 500 eV (PAW, Γ point, dipole correction) then relaxed it for up to 12 steps, towards 0.12 eV/Å. Atoms tagged 0 stayed where the potentials put them, and those tagged 2 moved as one body. The undoped stacks' and crystalline oxides' values were calculated beforehand in our DFT code, with the same PAW files. A threshold shift is the vacuum step of a blank, which is the same stack with a layer of HfO₂, less this stack's. The learned potential is poor for open 4f shells, so it melted Y in place of Dy, and only the DFT relaxation tells the two apart. There Dy is trivalent, with its 4f electrons held in the core, so their levels are left out of the gap. The blank's layer has as many cations as this one. What HSE06 adds to the blank is taken from a blank with eight. No cell was tested for whether bonds still join the silica to the hafnia.", "check_against_measurements": "At this dose the method failed its check. With La, Al and Y, mean shifts from the blank were 0.37 V off, where predicting no shift gives 0.29, though the three came out in the measured order. From the stack with no layer, which wasn't the check's zero, they were 0.20 V off. The measured values were interpolated or scaled from other doses, and the other elements and quantities are unchecked at this one. Measured with Dy alone, in other stacks: about −0.25 V from a 1 nm cap, of which an unknown share reached the interface (Van Elshocht et al., Journal of Vacuum Science and Technology B 27, 209, 2009). No measured shift was compared for Zr.", "limits": "There is no silicon channel, gate metal or fixed charge, and the layer was put at the interface by hand. The potentials have no explicit long-range electrostatics. PET-MAD's energies favour large dipoles more than r²SCAN's do, so it probably exaggerates differences between layers. The slab's free faces can set its gap. The melt's height is fixed by an assumed volume for each oxide, which the added thickness mostly repeats.", "note": "This is one small glass. Its step scatters from glass to glass by 0.6 to 1.2 V, depending on the layer, so only the mean of many is a prediction. A state's shares are as our DFT code divides it among the atoms, and another division would give other shares.", "caution": "Some of these results are doubtful; see the notes after them.", "zero_of_the_shifts": "The blank only adds HfO₂ to HfO₂, which should shift nothing, yet its vacuum step lies 0.41 ± 0.05 V from that of the stack with no layer, for an unknown cause. So the zero of these shifts is unsure by about that much, and those from the blank were mostly more negative than the measured ones. This layer's mean shift is negative from the blank and positive from the stack with no layer, so the calculation doesn't show which way it moves a threshold.", "threshold_shift_of_all_cells_V": {"mean": -0.297, "standard_error": 0.068, "cells": 128, "mean_from_the_stack_with_no_layer": 0.113}, "r2SCAN": {"vacuum_step_hafnia_less_silica_eV": -0.421, "slab_gap_eV": 3.892, "highest_filled_state_shares": {"O": 0.94, "Si": 0.0, "Hf": 0.03, "Zr": 0.0, "Dy": 0.02}, "lowest_empty_state_shares": {"O": 0.45, "Si": 0.02, "Hf": 0.03, "Zr": 0.33, "Dy": 0.18}, "threshold_shift_V": -1.495, "largest_force_left_eV_per_angstrom": 0.118, "dopants": {"Dy": {"effective_coordination_number": 5.54, "oxygen_bond_angstrom": 2.276, "share_of_its_oxygens_on_Si": 0.16, "share_of_its_oxygens_on_Hf": 0.56}, "Zr": {"effective_coordination_number": 5.03, "oxygen_bond_angstrom": 2.071, "share_of_its_oxygens_on_Si": 0.48, "share_of_its_oxygens_on_Hf": 0.26}}, "Si_O_Si_bridges": 41, "oxygens_on_one_Si": 14, "O_O_bonds": 0}, "structure_from_the_learned_potentials": {"cell_angstrom": [10.5, 10.5, 31.0], "elements": "O Si Si Si O O O Si O O O Si Si O Si O Si Si Si O Si O O Si O O O Si Si O O O O O Si O O Si O O Si O O O O Si O O Si O O O O Si O Si O O O Si Si O O Si O O O O O O O O O O O O O O O Hf O O O Hf O O O Hf O O Hf O Hf O O O O Hf O O O Hf O O Hf O O Hf Hf Hf O O O Hf O Hf O O O O O Hf Hf Hf Hf O O O Hf Hf O O Hf O O O Hf Hf Hf O Hf O O O O O O O Zr O O Zr Zr O Zr Dy Dy Dy O O O O O Zr Dy O O O O O O Dy O Dy O Zr O", "tags": "001111000001101110010001101001100011101001111100110101001111100011011110122121111112121212212111211222211221211221212212121221111222122211212221111111111111111111111111111111111", "positions_angstrom": [[3.377, 3.662, 6.167], [4.443, 4.417, 7.151], [6.977, 6.318, 9.342], [2.629, 0.111, 12.251], [8.162, 2.427, 19.646], [10.491, 8.116, 12.492], [4.053, 10.207, 8.616], [3.452, 9.07, 7.613], [10.32, 10.194, 5.98], [0.429, 7.787, 7.264], [9.6, 4.135, 7.478], [3.945, 7.23, 11.421], [4.759, 10.041, 10.143], [0.727, 4.237, 5.523], [5.108, 3.74, 12.999], [3.941, 0.345, 11.309], [1.086, 8.356, 11.29], [1.226, 7.245, 8.612], [0.24, 4.218, 8.597], [5.565, 2.405, 13.848], [5.361, 7.169, 7.095], [0.87, 9.965, 8.435], [9.397, 2.346, 5.49], [6.571, 2.038, 15.121], [0.397, 1.489, 10.318], [4.699, 8.564, 6.709], [8.299, 1.911, 10.852], [9.644, 3.925, 5.892], [10.428, 0.563, 9.111], [2.368, 7.475, 11.595], [9.015, 10.309, 9.574], [4.219, 6.012, 7.028], [7.773, 5.666, 8.123], [6.551, 6.678, 6.103], [9.821, 2.538, 10.964], [4.789, 3.471, 11.399], [10.079, 3.861, 10.051], [0.819, 9.331, 6.935], [6.291, 4.836, 13.182], [2.749, 7.837, 8.45], [1.814, 3.294, 6.37], [7.884, 7.094, 10.415], [9.992, 8.694, 15.502], [4.44, 6.966, 12.951], [3.766, 4.473, 13.585], [0.726, 1.81, 13.542], [6.019, 4.172, 6.758], [0.948, 5.666, 8.708], [7.831, 0.349, 10.576], [6.29, 0.142, 10.044], [9.992, 1.498, 7.857], [1.524, 9.9, 11.248], [1.41, 1.772, 5.959], [4.742, 4.514, 10.132], [2.364, 9.515, 6.484], [7.235, 5.285, 6.613], [0.749, 2.819, 14.824], [9.355, 3.265, 16.952], [0.444, 7.84, 9.92], [7.321, 5.777, 14.013], [3.659, 6.047, 14.057], [4.112, 3.984, 8.676], [5.928, 7.349, 8.623], [10.37, 1.303, 6.276], [6.27, 5.022, 9.998], [6.011, 2.79, 16.457], [1.483, 3.366, 7.968], [7.952, 9.911, 11.908], [4.717, 8.488, 10.731], [8.797, 5.181, 13.735], [3.952, 5.87, 10.549], [8.346, 4.826, 5.497], [0.089, 1.764, 19.799], [3.36, 5.473, 23.693], [10.358, 0.222, 23.69], [5.143, 1.606, 21.824], [6.858, 8.001, 23.502], [1.504, 6.415, 18.147], [3.205, 1.804, 19.839], [3.369, 8.3, 21.408], [5.143, 6.911, 21.877], [1.607, 1.601, 21.853], [1.711, 0.69, 17.915], [10.359, 3.999, 25.078], [1.614, 9.396, 21.598], [8.608, 2.706, 25.45], [8.638, 1.541, 21.832], [1.609, 1.336, 23.972], [4.095, 6.11, 15.619], [5.108, 7.958, 25.458], [3.36, 3.998, 25.075], [8.547, 0.374, 17.728], [5.111, 1.335, 23.972], [10.217, 7.072, 19.807], [1.546, 6.882, 21.78], [3.331, 4.433, 19.744], [3.358, 2.747, 23.489], [8.76, 0.488, 19.877], [5.411, 5.111, 18.112], [1.613, 5.146, 25.509], [3.359, 0.22, 23.686], [8.609, 6.591, 23.99], [1.608, 2.705, 25.443], [6.538, 7.203, 19.674], [1.66, 5.72, 20.096], [8.609, 10.402, 25.506], [10.36, 5.475, 23.697], [6.786, 8.32, 21.339], [10.358, 9.255, 25.085], [1.6, 0.386, 20.137], [2.023, 8.186, 16.245], [5.109, 2.704, 25.444], [10.352, 2.751, 23.491], [8.745, 5.628, 20.234], [5.11, 5.145, 25.508], [10.306, 8.37, 21.36], [10.35, 8.002, 23.503], [8.606, 7.959, 25.464], [10.424, 9.735, 19.739], [6.858, 2.749, 23.49], [8.518, 9.418, 21.33], [8.608, 1.338, 23.975], [6.919, 3.002, 21.298], [5.111, 6.587, 23.986], [6.86, 3.998, 25.078], [8.538, 6.923, 21.806], [5.098, 9.452, 21.464], [5.071, 4.18, 21.653], [4.945, 0.558, 20.068], [3.359, 9.254, 25.081], [6.861, 5.474, 23.694], [1.61, 10.401, 25.503], [10.351, 3.037, 21.4], [5.108, 10.4, 25.504], [1.606, 7.959, 25.456], [8.611, 5.147, 25.51], [5.077, 5.623, 20.197], [3.341, 3.102, 21.425], [6.859, 9.253, 25.084], [1.602, 4.167, 21.591], [1.609, 6.588, 23.986], [6.86, 0.22, 23.69], [3.357, 7.998, 23.501], [8.728, 4.187, 21.718], [8.301, 5.786, 18.122], [2.128, 1.573, 12.757], [10.222, 2.669, 12.527], [7.8, 8.302, 17.189], [6.403, 6.752, 17.319], [6.776, 10.181, 19.571], [10.446, 4.445, 19.703], [2.148, 5.801, 16.413], [6.597, 9.974, 17.469], [3.422, 6.946, 19.951], [9.647, 3.997, 15.094], [7.412, 3.623, 18.035], [9.851, 7.261, 17.397], [4.236, 2.989, 17.96], [7.35, 7.298, 13.414], [4.804, 0.547, 17.861], [6.738, 0.414, 15.531], [2.382, 3.892, 17.094], [0.16, 0.389, 14.071], [1.214, 8.486, 14.477], [9.058, 0.206, 15.578], [2.668, 9.619, 13.543], [7.046, 5.806, 15.611], [0.116, 5.622, 15.974], [3.303, 9.684, 19.713], [8.137, 2.393, 14.79], [5.203, 8.422, 17.286], [3.184, 9.543, 17.526], [2.072, 6.504, 14.212], [0.696, 2.702, 17.892], [6.956, 4.683, 20.101], [8.457, 8.024, 12.021], [5.723, 2.457, 19.499]]}, "structure_after_r2SCAN": {"cell_angstrom": [10.5, 10.5, 31.0], "elements": "O Si Si Si O O O Si O O O Si Si O Si O Si Si Si O Si O O Si O O O Si Si O O O O O Si O O Si O O Si O O O O Si O O Si O O O O Si O Si O O O Si Si O O Si O O O O O O O O O O O O O O O Hf O O O Hf O O O Hf O O Hf O Hf O O O O Hf O O O Hf O O Hf O O Hf Hf Hf O O O Hf O Hf O O O O O Hf Hf Hf Hf O O O Hf Hf O O Hf O O O Hf Hf Hf O Hf O O O O O O O Zr O O Zr Zr O Zr Dy Dy Dy O O O O O Zr Dy O O O O O O Dy O Dy O Zr O", "tags": "001111000001101110010001101001100011101001111100110101001111100011011110122121111112121212212111211222211221211221212212121221111222122211212221111111111111111111111111111111111", "positions_angstrom": [[3.377, 3.662, 6.167], [4.443, 4.417, 7.151], [6.98, 6.322, 9.35], [2.571, 0.208, 12.187], [8.0, 2.849, 19.282], [10.478, 8.121, 12.387], [4.053, 10.207, 8.616], [3.452, 9.07, 7.613], [10.32, 10.194, 5.98], [0.429, 7.787, 7.264], [9.6, 4.135, 7.478], [3.92, 7.328, 11.289], [4.759, 10.116, 10.132], [0.727, 4.237, 5.523], [4.871, 3.877, 12.908], [3.882, 0.432, 11.244], [1.032, 8.419, 11.187], [1.226, 7.245, 8.612], [0.24, 4.218, 8.597], [5.278, 2.51, 13.675], [5.361, 7.169, 7.095], [0.87, 9.965, 8.435], [9.397, 2.346, 5.49], [6.396, 2.249, 14.856], [0.369, 1.533, 10.305], [4.699, 8.564, 6.709], [8.291, 1.874, 10.899], [9.644, 3.925, 5.892], [10.428, 0.563, 9.111], [2.348, 7.572, 11.403], [9.023, 10.312, 9.572], [4.219, 6.012, 7.028], [7.773, 5.666, 8.123], [6.551, 6.678, 6.103], [9.776, 2.563, 10.941], [4.594, 3.566, 11.33], [10.034, 3.885, 10.033], [0.819, 9.331, 6.935], [6.088, 4.932, 13.108], [2.749, 7.837, 8.45], [1.814, 3.294, 6.37], [7.855, 7.086, 10.464], [9.671, 8.647, 15.003], [4.372, 7.08, 12.819], [3.551, 4.646, 13.484], [0.632, 1.869, 13.522], [6.019, 4.172, 6.758], [0.948, 5.666, 8.708], [7.856, 0.299, 10.617], [6.304, 0.17, 10.088], [9.992, 1.498, 7.857], [1.45, 9.974, 11.204], [1.41, 1.772, 5.959], [4.707, 4.588, 10.083], [2.364, 9.515, 6.484], [7.235, 5.285, 6.613], [0.54, 2.839, 14.826], [9.099, 3.668, 16.56], [0.374, 7.871, 9.845], [7.064, 5.959, 13.893], [3.519, 6.242, 13.908], [4.112, 3.984, 8.676], [5.928, 7.349, 8.623], [10.37, 1.303, 6.276], [6.258, 5.024, 9.993], [5.882, 3.027, 16.182], [1.483, 3.366, 7.968], [8.023, 9.826, 11.92], [4.737, 8.573, 10.673], [8.588, 5.598, 13.391], [3.955, 5.98, 10.41], [8.346, 4.826, 5.497], [-0.085, 2.156, 19.326], [3.134, 5.87, 23.311], [10.133, 0.619, 23.308], [4.891, 1.985, 21.452], [6.632, 8.397, 23.121], [1.192, 6.527, 17.822], [3.006, 2.156, 19.429], [3.14, 8.659, 21.03], [4.919, 7.292, 21.483], [1.379, 1.976, 21.45], [1.503, 0.857, 17.515], [10.134, 4.396, 24.696], [1.4, 9.775, 21.222], [8.382, 3.102, 25.068], [8.443, 1.913, 21.434], [1.383, 1.733, 23.59], [3.932, 6.351, 15.464], [4.882, 8.355, 25.076], [3.134, 4.394, 24.693], [8.377, 0.707, 17.311], [4.885, 1.732, 23.59], [9.999, 7.477, 19.441], [1.332, 7.269, 21.421], [3.125, 4.79, 19.384], [3.132, 3.143, 23.107], [8.553, 0.886, 19.49], [5.222, 5.436, 17.778], [1.387, 5.542, 25.127], [3.133, 0.616, 23.305], [8.383, 6.988, 23.608], [1.382, 3.102, 25.061], [6.279, 7.62, 19.259], [1.429, 6.037, 19.795], [8.384, 10.799, 25.124], [10.134, 5.872, 23.315], [6.566, 8.704, 20.976], [10.132, 9.652, 24.703], [1.39, 0.749, 19.759], [1.648, 8.381, 16.108], [4.883, 3.101, 25.062], [10.126, 3.147, 23.109], [8.54, 6.006, 19.933], [4.884, 5.541, 25.126], [10.08, 8.768, 20.988], [10.124, 8.399, 23.122], [8.38, 8.356, 25.083], [10.198, 10.142, 19.403], [6.632, 3.145, 23.108], [8.278, 9.807, 20.938], [8.383, 1.735, 23.593], [6.704, 3.405, 20.938], [4.885, 6.984, 23.604], [6.635, 4.394, 24.696], [8.306, 7.332, 21.445], [4.889, 9.829, 21.1], [4.843, 4.551, 21.288], [4.733, 0.923, 19.723], [3.133, 9.65, 24.7], [6.635, 5.87, 23.313], [1.384, 10.797, 25.121], [10.107, 3.396, 20.991], [4.882, 10.797, 25.122], [1.38, 8.356, 25.075], [8.385, 5.543, 25.128], [4.838, 5.983, 19.837], [3.122, 3.453, 21.044], [6.633, 9.65, 24.702], [1.391, 4.524, 21.243], [1.383, 6.985, 23.604], [6.634, 0.617, 23.308], [3.131, 8.395, 23.119], [8.486, 4.555, 21.404], [8.098, 6.193, 17.842], [2.035, 1.658, 12.728], [10.167, 2.795, 12.509], [7.614, 8.692, 16.689], [6.231, 7.11, 17.066], [6.575, 10.592, 19.203], [10.181, 4.865, 19.456], [1.924, 5.948, 16.144], [6.355, 10.32, 17.156], [3.172, 7.318, 19.549], [9.418, 4.175, 14.705], [7.221, 4.043, 17.676], [9.694, 7.449, 17.022], [4.079, 3.312, 17.626], [6.95, 7.507, 13.397], [4.572, 0.872, 17.512], [6.507, 0.627, 15.196], [2.183, 4.054, 16.754], [0.06, 0.421, 13.974], [1.049, 8.667, 14.273], [8.716, 0.083, 15.223], [2.638, 9.731, 13.475], [6.965, 5.85, 15.494], [-0.048, 5.78, 15.559], [3.1, 10.038, 19.372], [7.917, 2.632, 14.409], [5.012, 8.753, 16.976], [2.998, 9.772, 17.219], [1.952, 6.727, 13.997], [0.491, 2.768, 17.265], [6.736, 5.092, 19.77], [8.407, 7.879, 12.167], [5.551, 2.811, 19.158]]}, "notes_on_the_results": {"known_limit": "Where our DFT code holds a lanthanide's 4f shell in the core, it uses pslibrary's PAW files with an added f projector. That projector was set by agreement with VASP, so a repeat in VASP isn't wholly independent. "}, "run_times": ["melt and quench of 2 cells with the learned potential PET-MAD, 64 runs (177 atoms): 2,281 to 5,021 s each on 4 vCPUs (AMD EPYC, Intel Xeon).", "r²SCAN relaxation in our DFT code, 128 runs (177 atoms): 111 to 1,542 s each on 16 vCPUs (AMD EPYC, Intel Xeon).", "HSE06 single point in our DFT code, 4 runs (177 atoms): 526 to 774 s each on 16 vCPUs (AMD EPYC)."]}